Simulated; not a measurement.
{"formula": "Cs2MgHF3", "space_group": "Immm", "property": "orbital make-up of the electronic states", "method": {"name": "r²SCAN, with Löwdin's projections of the states", "program": "our DFT code", "known_error": "In our tests on 61 crystals, our DFT code and VASP agreed within 0.05 eV on a centre and 1 point on a share nine times in ten, but another choice of orbitals often changes a share by 10 to 60% of itself, and typically moves a centre by 0.1 eV, or by 0.3 for an early metal's d and 0.7 for a metal's p."}, "notes": ["Our DFT code projects the states on free atoms' orbitals, made orthogonal by Löwdin's method, and our own script averages over energy, so counts and shares are approximate.", "A shell's centre is the mean energy of the middle 80% of its filled states, over all its element's atoms, and its marks are the means around their 10% and 90% points. Its count includes its share of the bonds, so a formally empty shell has one too.", "What a shell has below the lowest energy that is counted, as in the 2s bands of N, O and F, is left out, so its count can be short.", "Energies are from the valence-band top, and states are counted down to −12 eV, or −17 for Cs 5p. A shell may have gaps between its marks, so its centre is a mean and needn't be a level. Weight in a distant band can pull a mark far out, and the centre too.", "The shares of the highest filled and the lowest empty state are means over any states that are degenerate with them. Those within 0.3 eV can differ, since a flatter band nearby can outweigh that state.", "The empty d shell of Cs isn't projected on, so the other atoms' shares take in part of that weight.", "These states are calculated without spin–orbit coupling, which would split Cs 5p.", "The remaining notes are on the crystal's structure and ground state.", "The gap in r²SCAN is typically 20 to 30% too narrow, by our tests."], "caution": "Some of these results are doubtful; see the notes after them.", "structure": {"cell": {"a": 4.17, "b": 4.248, "c": 14.714}, "sites": [["Cs", "4i", 0, 0, 0.3498], ["Mg", "2a", 0, 0, 0], ["H", "2d", 0.5, 0, 0.5], ["F", "2b", 0, 0.5, 0.5], ["F", "4i", 0, 0, 0.134]], "relaxed_in": "r²SCAN", "starting_structure": "a calculated one from the Alexandria database"}, "values": {"filled_shells": {"Cs 5p": {"electrons_per_atom": 5.9, "centre_eV": -7.11, "lower_mark_eV": -7.6, "upper_mark_eV": -5.9}, "H 1s": {"electrons_per_atom": 1.7, "centre_eV": -0.35, "lower_mark_eV": -2.2, "upper_mark_eV": -0.1}, "F 2p": {"electrons_per_atom": 5.8, "centre_eV": -3.25, "lower_mark_eV": -4.6, "upper_mark_eV": -2.6}}, "shares_within_0.3_eV_of_the_valence_band_top_percent": {"H 1s": 76, "F 2p": 12, "the rest": 13}, "shares_within_0.3_eV_of_the_conduction_band_bottom_percent": {"the rest": 99}, "shares_of_the_highest_filled_state_percent": {"H 1s": 76, "F 2p": 14, "the rest": 10}, "shares_of_the_lowest_empty_state_percent": {"H 1s": 1, "the rest": 99}}, "ground_state": {"method": "r²SCAN", "program": "our DFT code", "energy_above_hull_meV_per_atom": 23, "magnetic_order": "none"}, "notes_on_the_results": {"notes": ["The highest energy at which Cs 5p holds most of the states is −6.59 eV, and the next band begins 1.60 eV above that.", "The rest of the states lies in shells that aren't named, such as most elements' outer s, or in no orbital, as between the atoms. At the conduction-band bottom it is so large that the named shells are a poor description. Most metals' empty p shells aren't projected on, so their neighbours' counts and shares take in part of that weight."]}, "run_times": {"this_property": ["Our DFT code, r²SCAN single point with density of states (7 atoms, 6×6×6 k-mesh, 14×14×14 k-mesh for the density of states): 18 s on 16 vCPUs (Intel Xeon)."]}}